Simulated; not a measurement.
{"molecule": "BBr3(py)", "what": "The cross section and rate for the ionisation of tribromo(pyridine)boron by electrons, with its polarisability, in the gas", "formula": "C5H5BBr3N", "ligands": {"py": "pyridine"}, "about": "Each species is calculated as one molecule in vacuum, in its lowest form found. Molecules are chosen to fill series, and some have never been made.", "series": ["The ions of MBr3(py), in the gas", "The ions of B(py)X3, in the gas", "The ions of BBr3L (L neutral), in the gas"], "method": {"structure": "The lowest form found of the neutral, a singlet, from starts that the learned potential OrbMol-v2 proposed. It was relaxed in ωB97X-D3(BJ), in PySCF.", "cross_section": "The binary-encounter-Bethe (BEB) model of Kim and Rudd (Phys. Rev. A 50, 3954), a formula with no fitted constant, on the binding and kinetic energies of Hartree–Fock orbitals from PySCF 2.15.1. Those are in def2-TZVP. The level with the largest share (94%) of the orbital that ωB97X-D3(BJ)'s ion lacks is moved to ωB97M-V's vertical ionisation energy, as is any that lies above that, and the others keep Hartree–Fock's energies, which are often too deep. The rates depend strongly on those levels, so they're rougher than the peak. It's the total over all the ions that a collision gives, but leaves out excitation followed by autoionisation. Orbitals of like energies are listed together. Atoms beyond Ne have that basis uncontracted, and SBKJC core potentials, after Huo and Kim (Chem. Phys. Lett. 319, 576). Ionisation from those cores is left out.", "on_G₀W₀'s_levels": "The same sum, on ωB97X-D3(BJ)'s orbitals in that basis, with their binding energies from PySCF's G₀W₀ (density-fitted, by analytic continuation), and with no level moved. Each estimates a band of the photoelectron spectrum, without spin–orbit coupling, though beyond about 20 eV a real band often breaks up into satellites. Levels that DFT puts deeper than 40 eV only keep DFT's energies, and are marked so. A level's make-up is Löwdin's, in the free atoms' orbitals.", "dipole_and_polarisability": "ωB97M-V without its VV10 term, in PySCF, with all electrons in x2c-TZVPPall and diffuse functions. The polarisability is the electronic part alone, from the dipole in small static fields."}, "checks_against_measurements": ["On 13 measured peak cross sections of main-group molecules (etchants, CO2 and halides of Si, Ga, Ge and Sn), BEB on Hartree–Fock's levels is off by a mean of 1.54 Å² (20.6%), and it misses the limits that were set beforehand (20% in values, 50% in their differences, and 85% of those with the right sign). Its mean signed error is -9.8%, and its largest is 3.71 Å². Its differences between related molecules are 38% off, and 10 of the 11 that are clearly not zero have the right sign. On those 13, BEB on G₀W₀'s levels is off by 22.7%, and misses the limits too. On 7 more (alcohols, oxides of nitrogen and C2H2), which are too few to judge, the two are off by 12.5% and 20.6%, or 16.1% and 19.5% with a rough value for SiMe4.", "The rates, and the cross sections away from the peak, aren't checked.", "On 240 measured photoelectron bands up to 20 eV, of 50 small closed-shell molecules with no metal (matched in order), G₀W₀ is off by a mean of 0.24 eV (1.6%) and at most 1.0 eV, which passes the limit of 3% that was set beforehand. On 58 measured first bands of closed shells, many with heavy atoms, G₀W₀ is off by a mean of 0.15 eV (1.3%) and at most 0.5 eV, which passes the limit of 3% that was set beforehand. Radicals' aren't checked.", "On 16 measured polarisabilities (of hydrides, halides, three metallocenes and OsO4), ωB97M-V is off by a mean of 0.31 Å³ (3.6%), which passes the limit of 6% that was set beforehand, as do its trends. It had no case like this one, so this counts as unchecked."], "vertical_ionisation_energy_eV": {"ωB97M-V": 9.18, "PBE0-D3(BJ)": 8.8, "r²SCAN-D4": 8.62, "B2GP-PLYP-D3(BJ)": 9.09, "CCSD(T)": 9.25}, "Hartree–Fock_orbitals_[binding_eV,kinetic_eV,electrons]": [[9.8, 19.8, 2, "moved to the ionisation energy"], [10.2, 20.0, 4], [10.6, 24.0, 2], [10.9, 19.0, 2], [11.2, 20.2, 2], [11.2, 26.0, 2], [12.2, 26.7, 2], [13.3, 19.6, 2], [13.6, 21.1, 2], [14.8, 33.4, 2], [15.8, 38.2, 2], [16.3, 31.2, 2], [17.3, 30.5, 2], [18.0, 33.1, 2], [18.8, 32.6, 2], [19.6, 37.0, 2], [19.9, 41.9, 2], [21.9, 29.8, 2], [25.2, 42.0, 4], [27.2, 14.4, 4], [28.6, 15.3, 2], [30.0, 43.9, 2], [31.5, 42.8, 2], [36.9, 49.9, 2], [210.1, 297.0, 2], [308.0, 435.9, 10], [426.6, 601.8, 2]], "BEB_cross_section_Å²": {"10 eV": 0.175, "12 eV": 1.73, "15 eV": 5.24, "20 eV": 10.8, "30 eV": 18.3, "50 eV": 24.2, "70 eV": 25.1, "100 eV": 24.0, "200 eV": 18.5, "500 eV": 10.6, "1000 eV": 6.39}, "its_peak": {"eV": 68, "Å²": 25.1}, "BEB_rate_coefficient_for_Maxwellian_electrons_m³_per_s": {"kT = 2 eV": {"value": 8.8e-16, "with_the_methods'_highest_and_lowest_ionisation_energies": [8.7e-16, 1e-15]}, "kT = 3 eV": {"value": 6.7e-15, "with_the_methods'_highest_and_lowest_ionisation_energies": [6.6e-15, 7.2e-15]}, "kT = 5 eV": {"value": 4e-14, "with_the_methods'_highest_and_lowest_ionisation_energies": [4e-14, 4.2e-14]}, "kT = 10 eV": {"value": 1.9e-13, "with_the_methods'_highest_and_lowest_ionisation_energies": [1.9e-13, 2e-13]}}, "on_G₀W₀'s_levels": {"G₀W₀_levels_[binding_eV,kinetic_eV,electrons,make-up]": [[9.3, 20.0, 2, "100% Br 4p"], [9.6, 20.1, 4, "98% Br 4p"], [10.2, 20.2, 4, "92% Br 4p"], [10.5, 21.0, 2, "91% Br 4p"], [11.1, 30.3, 2, "90% C 2p"], [11.7, 27.3, 2, "42% Br 4p, 35% C 2p"], [12.4, 20.3, 2, "71% Br 4p"], [12.8, 24.1, 2, "41% C 2p, 34% Br 4p"], [13.5, 36.1, 2, "33% C 2p, 22% Br 4p"], [14.5, 38.8, 2, "62% C 2p, 29% H 1s"], [14.9, 29.9, 2, "32% C 2p, 32% Br 4p"], [15.6, 31.5, 2, "49% C 2p, 41% N 2p"], [16.4, 33.6, 2, "70% C 2p, 24% H 1s"], [17.2, 33.6, 2, "50% C 2p, 25% H 1s"], [17.6, 37.4, 2, "28% C 2p, 27% H 1s"], [17.8, 42.2, 2, "73% C 2p"], [19.6, 30.0, 2, "38% C 2p, 22% N 2p"], [22.1, 42.9, 4, "39% C 2p, 28% C 2s"], [23.0, 14.0, 2, "83% Br 4s"], [23.1, 15.4, 2, "78% Br 4s"], [24.2, 16.0, 2, "71% Br 4s"], [25.8, 44.6, 2, "57% C 2s"], [26.8, 43.3, 2, "54% C 2s, 25% C 2p"], [31.2, 50.6, 2, "41% N 2s, 28% C 2s"], [189.3, 296.7, 2, "100% B 1s", "DFT's"], [281.8, 435.4, 10, "99% C 1s", "DFT's"], [395.3, 601.3, 2, "99% N 1s", "DFT's"]], "BEB_cross_section_Å²": {"10 eV": 0.298, "12 eV": 2.41, "15 eV": 6.46, "20 eV": 12.8, "30 eV": 21.3, "50 eV": 27.6, "70 eV": 28.3, "100 eV": 26.8, "200 eV": 20.5, "500 eV": 11.7, "1000 eV": 7.0}, "its_peak": {"eV": 66, "Å²": 28.3}, "BEB_rate_coefficient_for_Maxwellian_electrons_m³_per_s": {"kT = 2 eV": 1.1e-15, "kT = 3 eV": 8.4e-15, "kT = 5 eV": 4.8e-14, "kT = 10 eV": 2.2e-13}, "agreement": "Its first level, at 9.27 eV, is within 1% of ωB97M-V's vertical ionisation energy without its spin–orbit shift. Its peak is 13% above that on Hartree–Fock's levels, and its rate at kT = 3 eV is 25% above theirs."}, "in_ωB97M-V": {"dipole_moment_D": 8.69, "mean_polarisability_Å³": 21.3}, "atoms_in_ωB97X-D3(BJ)_Å": "B 0.000 0.000 0.000; Br -1.822 0.721 -0.387; Br 0.603 0.550 1.812; Br 1.328 0.554 -1.385; C -0.525 -2.099 -1.298; C -0.662 -3.459 -1.505; C -0.372 -4.337 -0.458; C 0.045 -3.812 0.762; C 0.161 -2.434 0.901; N -0.120 -1.604 -0.112; H -0.734 -1.361 -2.071; H -0.993 -3.821 -2.480; H -0.472 -5.417 -0.594; H 0.283 -4.455 1.611; H 0.482 -1.960 1.827", "run_times": ["ωB97X-D3(BJ) relaxations of a neutral species, with its vibrations, and its single points in four functionals and with spin–orbit coupling, and its ions at that structure, its Hartree–Fock orbitals and its dipole in small fields, in PySCF (15 atoms): 1,100 s on 16 vCPUs (AMD EPYC).", "ωB97X-D3(BJ) single points of a neutral and its cation, with the neutral's Hartree–Fock orbitals and G0W0 levels, in PySCF (15 atoms): 316 s on 16 vCPUs (Intel Xeon)."]}